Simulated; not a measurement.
{"formula": "BaAu2GeSe2S2", "space_group": "C2", "property": "band gap under pressure", "method": {"name": "r²SCAN+rVV10, from cells of slightly less and more volume with the shape and atoms relaxed, at 0 K", "program": "dft", "known_error": "In our tests of r²SCAN on nine mostly stiff crystals without moments, the gap's dE/d ln V was on average 1.0 eV from the measured one and its dE/dP 7 meV per GPa, though a soft crystal's error per GPa can be many times that."}, "notes": ["The slopes leave out spin–orbit coupling, which can change them."], "caution": "The crystal's structure or ground state is in some doubt; see the notes after the results.", "values": {"gap_slope_with_pressure_meV_per_GPa": -138, "gap_slope_with_log_volume_eV": 4.65, "least_direct_gap_slope_with_log_volume_eV": 5.21, "hydrostatic_bulk_modulus_GPa": 33.7}, "structure": {"cell": {"a": 10.296, "b": 7.807, "c": 6.536, "beta": 127.5}, "sites": [["Ba", "2a", 0, 0, 0], ["Au", "4c", 0.1781, 0.4825, 0.16], ["Ge", "2b", 0, 0.487, 0.5], ["Se", "4c", 0.1684, 0.6654, 0.4557], ["S", "4c", 0.1619, 0.3191, 0.8477]], "relaxed_in": "r²SCAN+rVV10", "starting_structure": "a calculated one from the Open Quantum Materials Database"}, "ground_state": {"method": "r²SCAN+rVV10", "program": "dft", "energy_above_hull_meV_per_atom": 29, "band_gap_eV": 0.93, "band_gap_with_spin_orbit_eV": 0.89, "magnetic_order": "none"}, "notes_on_the_results": {"notes": ["With 2% less and more volume (steps of 0.02 in ln V), and the shape and atoms relaxed, the pressure changes by +0.71 and −0.63 GPa, which is a bulk modulus of 33.7 GPa. Each 1% of volume changes a by 0.26%, b by 0.56% and c by 0.06%, and the angles too.", "The r²SCAN+rVV10 gap changes by −96 meV when squeezed and by +90 meV when stretched, so dE/d ln V is 4.65 eV and dE/dP is −138.0 meV per GPa.", "The least direct gap changes by −106 meV when squeezed and by +102 meV when stretched, so its dE/d ln V is 5.21 eV and its dE/dP is −154.5 meV per GPa.", "The remaining notes are on the crystal's structure and ground state.", "At its size, the gap in r²SCAN+rVV10 is typically 20 to 40% too narrow, by our tests, and can be under half the real one."]}, "run_times": {"this_property": ["r²SCAN+rVV10 relaxation in a fixed cell, 9 runs (8 atoms, 192 k-points): from 13 s (1 step) to 31 s (5 steps) on 16 vCPUs (AMD EPYC), summing to 3.5 min.", "r²SCAN+rVV10 single point with band energies, 2 runs (8 atoms, 108 k-points): 14 s (bands at 68 k-points) and 16 s (bands at 59 k-points) on 16 vCPUs (AMD EPYC).", "r²SCAN+rVV10 single point with band energies (8 atoms, 48 k-points, bands at 68 k-points): 31 s on 4 vCPUs (AMD EPYC).", "Together these used 66 vCPU-minutes."]}}